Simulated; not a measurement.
{"formula": "BiCoVO5", "space_group": "P-1", "property": "magnetic ground state among collinear orders", "method": {"name": "r²SCAN+U (U = 2.3 eV on Co and 1 eV on V)", "program": "dft", "known_error": "On oxides and halides with a U in our tests, it told rightly whether a magnet has a net moment or is an antiferromagnet in 158 of 184, missed measured ordered moments by 0.3 μB on average, and gave an order to 10 of 11 that really have none. Its competing phases and elements may have used any of our builds. Put on one zero, their energies agreed within 0.13 meV per atom in nine of ten, but about one magnetic run in fifty ended in another state."}, "notes": ["The moments are spins alone, and a site's is that within a sphere whose radius is about 0.4 of its atom's shortest bond.", "A label such as O3 counts that element's sites, in the structure's order.", "The values with spin–orbit coupling rest on a further run, with no atom moved and the spins started along c. All the others leave it out.", "In our tests on oxides, the gap in r²SCAN with a U missed measured ones by 0.5 eV on average, and was about as often too wide as too narrow."], "caution": "Some of these results are doubtful; see the notes after them.", "values": {"magnetic_order": "antiferromagnetic", "kind_of_order_is_decided_in_this_method": true, "net_moment_μB_per_formula_unit": 0.0, "site_moments_μB": {"Co": [2.59, -2.59], "O3": [0.06, -0.06]}, "with_spin_orbit": {"sizes_of_spin_moments_μB": {"Co": 2.59}}, "without_it_on_the_same_k_points": {"sizes_of_spin_moments_μB": {"Co": 2.59}}, "list_of_orders": [{"order": "the ground state's order (spins opposed in none of the Co–Co pairs at 3.25 Å, all at 4.89 Å, none at 4.94 Å and all at 5.18 Å)", "energy_meV_per_magnetic_atom": -0.6}, {"order": "spins opposed in none of the Co–Co pairs at 3.25 Å, all at 4.89 Å, none at 4.94 Å and none at 5.18 Å", "energy_meV_per_magnetic_atom": -0.6}, {"order": "spins opposed in none of the Co–Co pairs at 3.25 Å, none at 4.89 Å, all at 4.94 Å and all at 5.18 Å", "energy_meV_per_magnetic_atom": -0.4}, {"order": "spins opposed in all of the Co–Co pairs at 3.25 Å, none at 4.89 Å, none at 4.94 Å and none at 5.18 Å", "energy_meV_per_magnetic_atom": -0.2}, {"order": "parallel spins", "energy_meV_per_magnetic_atom": 0}]}, "structure": {"cell": {"a": 5.251, "b": 6.881, "c": 6.949, "alpha": 110.25, "beta": 107.5, "gamma": 96.24}, "sites": [["Bi", "2i", 0.0974, 0.2612, 0.0336], ["Co", "2i", 0.3314, 0.8734, 0.7373], ["V", "2i", 0.3394, 0.3142, 0.6079], ["O", "2i", 0.0792, 0.2793, 0.3673], ["O", "2i", 0.2312, 0.1558, 0.7292], ["O", "2i", 0.2693, 0.0026, 0.0498], ["O", "2i", 0.3818, 0.7494, 0.4418], ["O", "2i", 0.4329, 0.5817, 0.7862]], "relaxed_in": "r²SCAN+U (U = 2.3 eV on Co and 1 eV on V)", "starting_structure": "a calculated one from the Open Quantum Materials Database"}, "ground_state": {"method": "r²SCAN+U", "program": "dft", "energy_above_hull_meV_per_atom": 0}, "notes_on_the_results": {"notes": ["By their coarse meshes of k-points, the list's energies can be several meV off.", "The lowest orders that were compared lie within 1 meV per magnetic atom of each other, so in this method the crystal would order only below about 10 K, if at all, unless other pairs of spins couple more strongly.", "Spins are parallel out to 3.25 Å, and opposed in all of the Co–Co pairs at 4.89 Å and in none at 4.94 Å. The spins form alternating (1 1 −1) layers, 3.9 Å apart.", "This is the lowest state found from 17 collinear starts. The list's distances and energies, per Co, are from rougher runs with fewer k-points, on the structure relaxed from parallel spins. With the full k-points, and relaxed only where that promised a gain, this state lies 0.6 meV per Co below parallel spins. Relaxing this order promised next to no gain, so its structure is the one to which the parallel start relaxed. The list leaves out further states, from −0.1 up.", "The electrons with a U may settle in several states, and this is the lowest that a search found in this cell."]}}